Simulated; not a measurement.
{"material": "amorphous As₃₄Ge₃₀Te₃₆", "nominal_atomic_percent": {"As": 34.0, "Ge": 30.0, "Te": 36.0}, "how_its_cells_were_made": "A learned potential (a NEP) cooled 6 melts of about 100 atoms (starting temperature 1200 K) at 0.7 K/ps, under 0.3 GPa, and another, PET-MAD, annealed them. VASP, in r²SCAN+rVV10 without spin, then relaxed each glass's atoms and volume at 0 K. The melts were cooled under a load, which was chosen to bring six trial glasses near their measured densities. So fast a quench leaves more disorder than a real glass has, and the composition may really crystallise or unmix.", "cells": 6, "density": {"method": "The volume that VASP's r²SCAN+rVV10 gave after the learned potential's quench.", "known_error": "It was about 4% under the measured density in 32 chalcogenide glasses and films.", "g_per_cm3": 5.23}, "thermal_conductivity": {"method": "Calculated by the harmonic theory of Allen and Feldman, in r²SCAN+rVV10 without spin, by our plane-wave PAW DFT code. That relaxed each cell's atoms again at its volume, to 0.003 eV/Å, and found its force constants by perturbation theory, at 300 eV and Γ. They were interpolated to 4×4×4 wavevectors, with the long-ranged forces of the Born charges. Those forces are left out in cells 2, 4, 5 and 6, where the filled and empty levels at that k-point, which may be a defect's, lie within 0.5 eV, and the levels there are smeared by 0.05 eV. A mode's diffusivity sums its couplings to the others by the heat flux, and we gave that sum's delta function a Gaussian's standard deviation of 0.38 to 0.4 meV, which is four spacings of the lower half of the modes. The modes have Bose–Einstein statistics, and the structure is frozen at every temperature. Anharmonicity, the long free paths of sound waves, any electrons' heat and a film's interfaces are left out.", "known_error": "It usually reads low, and it failed its check on changes. For about 35 chalcogenide glasses and films at room temperature, it gave a median of about 0.75 of the measured value, and 0.6 to 1.15 for eight in ten. Most bulk selenides read about 0.7, as did Ge₂Sb₂Te₅, the best-measured film, while one laboratory's films and two Te-rich glasses mostly read high. It followed the changes among bulk Ge–Ga–Se glasses, but among like tellurides it did worse than assuming none. Other temperatures are unchecked, and many such glasses soften or crystallise below 600 K.", "numerical_tests": "In tests on about ten chalcogenide cells, another k-point moved the value at 300 K by up to 4%, and the recommended 500 eV by about 1% at most. Leaving out the Born charges' forces lowered it by 2 to 6%. VASP's force constants, with our own sum, gave 7% more in one cell. Twice the atoms moved GeSe₂'s by −1 ± 3%.", "at_300_k_w_per_m_k": 0.151, "its_standard_error_over_the_cells": 0.004, "by_cell_at_300_k_w_per_m_k": {"1": 0.158, "2": 0.146, "3": 0.166, "4": 0.146, "5": 0.152, "6": 0.14}, "thermal_diffusivity_at_300_k_mm2_per_s": 0.113, "by_temperature_w_per_m_k": {"100 K": 0.139, "150 K": 0.146, "200 K": 0.149, "250 K": 0.151, "300 K": 0.151, "400 K": 0.152, "500 K": 0.153, "600 K": 0.153}}, "minimum_thermal_conductivity": {"method": "Cahill and Pohl's formula, for comparison, with the speeds of sound from Voigt's averages of VASP's r²SCAN+rVV10 elastic constants. For those a learned potential proposed how the ions follow a strain.", "known_error": "It reads high. For about 35 chalcogenides, the value at 300 K was a median 1.3 times the measured one, and 1.1 to 2.1 for eight in ten. Such cells' Young's moduli average about 14% under the measured ones, so the speeds are probably a little low.", "longitudinal_and_transverse_speeds_km_per_s": [2.59, 1.44], "at_300_k_w_per_m_k": 0.31, "at_high_temperature_w_per_m_k": 0.32}, "thermodynamics": {"method": "Our harmonic sums over the same r²SCAN+rVV10 modes of our DFT code, at constant volume.", "known_error": "They weren't checked against measurements. They leave out anharmonicity, expansion, the glass transition and the configurational entropy.", "heat_capacity_j_per_g_k": {"100 K": 0.195, "150 K": 0.228, "200 K": 0.244, "250 K": 0.252, "300 K": 0.256, "400 K": 0.261, "500 K": 0.263, "600 K": 0.265}, "vibrational_entropy_at_300_k_j_per_k_and_mole_of_atoms": 42.3, "zero_point_energy_mev_per_atom": 24.5}, "vibrations": {"method": "Our sums over the same harmonic r²SCAN+rVV10 modes and Allen–Feldman diffusivities of our DFT code, with the cells pooled. A participation ratio is 1 where all atoms share a mode's energy equally.", "known_error": "They weren't checked against measurements. In four cells of various glasses, VASP's wavenumbers agreed within about 5 cm⁻¹ (root mean square). So small a cell describes the lowest band poorly, and overstates a localised mode's participation ratio.", "columns": ["per cent of the modes", "their mean diffusivity in mm²/s", "per cent of the conductivity at 300 K", "their mean participation ratio at Γ", "per cent of the infrared intensity at Γ, by the Born charges of cells 1 and 3"], "by_wavenumber_per_cm": {"0 to 20": [1.8, 0.562, 9.4, 0.29, 0.4], "20 to 40": [8.4, 0.305, 23.6, 0.38, 3.6], "40 to 60": [11.8, 0.219, 23.7, 0.42, 6.1], "60 to 80": [12.6, 0.162, 18.7, 0.45, 6.7], "80 to 100": [10.2, 0.114, 10.6, 0.43, 7.6], "100 to 120": [6.1, 0.066, 3.6, 0.31, 8.5], "120 to 140": [4.9, 0.035, 1.5, 0.18, 9.1], "140 to 160": [6.0, 0.031, 1.6, 0.17, 12.5], "160 to 180": [4.9, 0.025, 1.1, 0.13, 9.5], "180 to 200": [7.3, 0.025, 1.6, 0.14, 10.5], "200 to 220": [8.1, 0.026, 1.8, 0.15, 9.8], "220 to 240": [9.1, 0.024, 1.9, 0.16, 8.7], "240 to 260": [6.1, 0.013, 0.6, 0.1, 5.3], "260 to 280": [2.6, 0.006, 0.1, 0.05, 1.8], "280 to 300": [0.1, 0.0, 0.0, 0.03, 0.0]}}, "run_times": ["r²SCAN+rVV10 relaxation, perturbation theory with a field and Allen–Feldman sums in our DFT code, 2 runs (100 atoms): 1,017 to 1,288 s each on 16 vCPUs (AMD EPYC).", "r²SCAN+rVV10 relaxation, perturbation theory and Allen–Feldman sums in our DFT code, 4 runs (100 atoms): 929 to 1,016 s each on 16 vCPUs (AMD EPYC)."]}